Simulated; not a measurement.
{"formula": "La6GaGe2", "space_group": "Immm", "property": "Bader charges", "method": {"name": "r²SCAN, with Bader's analysis of the density", "program": "our DFT code", "known_error": "In our tests on over 100 crystals, our DFT code's and VASP's mean charges of an element differed by 0.01 e in the median, and by about 0.3 e at most, in perchlorates, where our DFT code's match a calculation with all the electrons."}, "notes": ["Sites are numbered by element in the order of the structure's list, and are given only where an element's atoms differ by 0.05 e or more.", "A Bader charge is not an oxidation state: in a salt it's usually smaller, and in an alloy it also counts how the atoms share the space.", "Our own script averages the atoms' charges, and gives any maximum of the density on a bond between two like atoms of a non-metal or metalloid to those atoms.", "Electrons between the atoms, as in an electride, count as an atom's unless the density has a maximum there."], "caution": "The crystal's structure or ground state is in some doubt; see the notes after the results.", "structure": {"cell": {"a": 9.998, "b": 10.527, "c": 10.548}, "sites": [["La", "8l", 0, 0.1962, 0.256], ["La", "8m", 0.2891, 0, 0.33], ["La", "8n", 0.2651, 0.1743, 0], ["Ga", "2a", 0, 0, 0], ["Ga", "2c", 0.5, 0.5, 0], ["Ge", "4g", 0, 0.3587, 0], ["Ge", "4j", 0.5, 0, 0.1179]], "relaxed_in": "r²SCAN", "starting_structure": "a calculated one from the Alexandria database"}, "values": {"mean_charges_e": {"La": 0.84, "Ga": -1.88, "Ge": -1.58}, "charges_of_unlike_sites_e": {"La1": 0.69, "La2": 0.95, "La3": 0.87, "Ga1": -1.72, "Ga2": -2.05, "Ge1": -1.6, "Ge2": -1.55}, "mean_basin_volumes_Å3": {"La": 30.0, "Ga": 37.7, "Ge": 29.9}}, "ground_state": {"method": "r²SCAN", "program": "our DFT code", "energy_above_hull_meV_per_atom": 65, "magnetic_order": "ferromagnetic", "kind_of_order_is_decided_in_this_method": false}, "notes_on_the_results": {"notes": ["The remaining notes are on the crystal's structure and ground state.", "The magnetic order is undecided, since the lowest states are too close to rank with confidence. DFT often gives a metal weak moments that the real one lacks, so this one's may not be real."]}, "run_times": {"this_property": ["Our DFT code, r²SCAN single point with Bader charges (18 atoms, 192 k-points, spin-polarised): 87 s on 16 vCPUs (AMD EPYC)."]}}